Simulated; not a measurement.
{"material": "amorphous SiO₂/largely crystalline HfO₂ with an oxide layer of 50% Ge and 50% Ho", "family": "dipole layers between amorphous silica and largely crystalline hafnia", "design": {"dopant": "Ho", "codopant": "Ge", "share": 50}, "added_cations_1e14_per_cm2": {"Ge": 3.63, "Ho": 3.63}, "method": "Learned potentials made this structure. NEP89 quenched the two films, and PET-MAD relaxed them, and then, with every mass set to 25 u, melted the middle of the stack at 5000 K, held it at 3200 K for 4.5 ps, cooled it to 1400 K in 9 ps and then to 100 K, and relaxed it. r²SCAN in our DFT code at 500 eV (PAW, Γ point, dipole correction) then relaxed it for up to 12 steps, towards 0.12 eV/Å. Atoms tagged 0 stayed where the potentials put them, and those tagged 2 moved as one body. The undoped stacks' and crystalline oxides' values were calculated beforehand in our DFT code, with the same PAW files. A threshold shift is the vacuum step of a blank, which is the same stack with a layer of HfO₂, less this stack's. The learned potential is poor for open 4f shells, so it melted Y in place of Ho, and only the DFT relaxation tells the two apart. There Ho is trivalent, with its 4f electrons held in the core, so their levels are left out of the gap.", "check_against_measurements": "This method missed its check: for six elements, differences between mean shifts were 0.32 V off, where 0.25 was allowed and predicting no change gives 0.44. That supports a large change's direction, and not its size. The other quantities are unchecked. No measured shift was compared for Ge. No measured shift was compared for Ho.", "limits": "There is no silicon channel, gate metal or fixed charge, and the layer was put at the interface by hand. The potentials have no explicit long-range electrostatics. PET-MAD's energies favour large dipoles more than r²SCAN's do, so it probably exaggerates differences between layers. The slab's free faces can set its gap. The melt's height is fixed by an assumed volume for each oxide, which the added thickness mostly repeats.", "note": "This is one small glass. Its step scatters from glass to glass by 0.6 to 1.2 V, depending on the layer, so only the mean of many is a prediction. A state's shares are as our DFT code divides it among the atoms, and another division would give other shares.", "caution": "Some of these results are doubtful; see the notes after them.", "zero_of_the_shifts": "The blank only adds HfO₂ to HfO₂, which should shift nothing, yet its vacuum step lies 0.26 ± 0.05 V from that of the stack with no layer, for an unknown cause. So the zero of these shifts is unsure by about that much, and those from the blank were mostly more negative than the measured ones. This layer's mean shift is negative from the blank and positive from the stack with no layer, so the calculation doesn't show which way it moves a threshold.", "threshold_shift_of_all_cells_V": {"mean": -0.225, "standard_error": 0.069, "cells": 126, "mean_from_the_stack_with_no_layer": 0.033}, "r2SCAN": {"vacuum_step_hafnia_less_silica_eV": -0.985, "slab_gap_eV": 4.057, "highest_filled_state_shares": {"O": 0.94, "Si": 0.0, "Hf": 0.05, "Ho": 0.0, "Ge": 0.0}, "lowest_empty_state_shares": {"O": 0.56, "Si": 0.02, "Hf": 0.29, "Ho": 0.02, "Ge": 0.11}, "threshold_shift_V": -0.354, "largest_force_left_eV_per_angstrom": 0.448, "dopants": {"Ge": {"effective_coordination_number": 4.2, "oxygen_bond_angstrom": 1.776, "share_of_its_oxygens_on_Si": 0.31, "share_of_its_oxygens_on_Hf": 0.5}, "Ho": {"effective_coordination_number": 4.61, "oxygen_bond_angstrom": 2.196, "share_of_its_oxygens_on_Si": 0.71, "share_of_its_oxygens_on_Hf": 0.18}}, "Si_O_Si_bridges": 40, "oxygens_on_one_Si": 16, "O_O_bonds": 0}, "structure_from_the_learned_potentials": {"cell_angstrom": [10.5, 10.5, 30.0], "elements": "O Si O O O O Si O O O Si O O O Si O O Si O Si O Si O O O Si O Si Si O Si Si O O O O Si O O O O O Si O O O O O Si Si Si Si O O O O O O O O Si O O Si Si Si O O Si O Si O Hf O O O Hf Hf Hf O O O Hf Hf O O O Hf Hf O O Hf O O O O Hf O O Hf Hf Hf O O O O O O Hf O Hf O O O O O Hf O Hf Hf O Hf O Hf O O O O O O Hf O Hf O O O O O Hf Hf O O O O Ho O O Ge O O O O Ge O Ge O Ge Ho O O O O O Ho O Ho", "tags": "1010111101100101101110101000101111011100001000010010101001000001011011002222222111221221121211111221122211222111212121212121212122112212121112111111111111111111111111", "positions_angstrom": [[7.966, 2.126, 13.466], [9.276, 6.598, 9.172], [0.973, 9.866, 10.252], [2.996, 5.014, 5.455], [4.158, 2.398, 14.833], [8.431, 6.872, 13.119], [2.589, 2.624, 15.129], [9.583, 8.762, 11.792], [1.563, 6.036, 7.186], [8.93, 6.166, 10.695], [10.281, 10.132, 11.294], [9.256, 2.443, 7.739], [2.486, 1.594, 9.179], [7.645, 9.428, 13.506], [8.118, 1.306, 7.628], [9.124, 0.542, 10.661], [4.487, 3.008, 11.585], [5.619, 5.34, 8.726], [2.914, 0.607, 11.894], [1.612, 1.437, 12.423], [6.619, 1.364, 15.545], [3.418, 9.474, 7.709], [0.542, 9.758, 16.508], [8.483, 7.932, 8.654], [5.888, 8.32, 11.962], [4.455, 5.193, 6.158], [5.246, 6.572, 5.796], [1.819, 4.564, 6.522], [6.248, 9.696, 12.651], [4.248, 5.209, 7.816], [9.648, 9.751, 15.653], [1.822, 2.95, 9.899], [1.77, 2.262, 13.788], [9.259, 0.754, 15.289], [0.328, 7.123, 9.118], [9.276, 4.388, 12.591], [8.893, 8.457, 13.213], [2.809, 4.231, 10.116], [0.644, 3.569, 9.027], [4.739, 2.2, 7.872], [10.146, 8.079, 6.744], [4.772, 8.794, 7.133], [9.531, 5.942, 12.2], [6.522, 4.073, 8.207], [7.016, 1.912, 6.594], [3.622, 9.763, 9.312], [6.17, 6.789, 8.254], [6.583, 0.464, 11.569], [5.922, 2.996, 7.116], [5.887, 7.631, 6.88], [7.68, 1.235, 10.597], [8.675, 8.676, 7.228], [0.381, 0.389, 12.609], [8.685, 10.321, 7.277], [1.176, 2.504, 11.298], [0.257, 4.085, 6.419], [2.465, 3.141, 7.044], [0.503, 6.336, 12.589], [2.119, 8.528, 7.562], [7.323, 1.287, 9.043], [10.026, 3.853, 7.873], [3.101, 0.407, 6.976], [5.366, 3.873, 5.856], [7.965, 3.485, 12.532], [0.922, 7.451, 7.625], [8.063, 1.819, 15.085], [7.728, 2.787, 11.084], [9.201, 5.213, 8.273], [4.063, 4.455, 11.116], [5.291, 5.272, 10.31], [3.167, 1.871, 7.724], [7.318, 8.254, 6.39], [9.782, 2.33, 23.015], [8.427, 9.334, 24.476], [3.176, 5.83, 24.486], [8.426, 5.83, 24.477], [9.795, 5.829, 23.009], [7.125, 4.077, 24.115], [9.794, 9.331, 23.007], [4.485, 5.583, 20.74], [10.363, 5.442, 16.62], [4.408, 3.913, 18.795], [1.88, 7.58, 24.116], [7.132, 7.581, 24.107], [0.051, 1.658, 18.044], [8.368, 0.594, 22.526], [5.977, 2.332, 24.544], [8.653, 4.408, 17.224], [5.525, 5.678, 19.072], [3.118, 4.072, 22.535], [9.394, 9.399, 20.926], [1.872, 0.582, 24.123], [6.972, 3.998, 18.578], [7.087, 5.755, 20.479], [4.633, 8.912, 16.911], [4.794, 0.895, 18.109], [9.603, 7.322, 17.279], [0.724, 2.33, 24.545], [5.647, 4.078, 22.731], [8.243, 0.515, 20.479], [0.71, 7.218, 20.262], [4.542, 5.83, 23.013], [0.399, 4.078, 22.733], [5.987, 5.835, 24.535], [7.121, 2.398, 20.677], [1.78, 2.235, 20.406], [3.131, 7.582, 22.531], [5.646, 0.584, 22.731], [4.53, 2.332, 23.022], [7.077, 0.579, 18.85], [5.576, 9.599, 19.024], [1.508, 9.005, 20.712], [5.988, 9.329, 24.537], [2.214, 4.045, 15.729], [5.657, 7.582, 22.719], [4.056, 6.176, 17.521], [7.125, 0.583, 24.114], [1.677, 4.001, 18.609], [4.542, 9.332, 23.015], [3.03, 4.088, 20.367], [3.168, 2.333, 24.504], [7.857, 7.675, 20.517], [8.369, 4.071, 22.527], [5.628, 2.337, 19.247], [0.735, 5.834, 24.54], [6.174, 7.652, 19.038], [3.176, 9.333, 24.487], [9.673, 2.262, 20.721], [0.398, 0.585, 22.732], [3.117, 0.594, 22.536], [1.87, 5.455, 17.136], [7.95, 6.204, 17.163], [1.874, 4.077, 24.122], [8.419, 2.332, 24.495], [9.264, 7.681, 19.129], [0.409, 7.581, 22.722], [6.64, 4.269, 13.001], [8.382, 7.582, 22.522], [2.489, 0.132, 20.526], [8.219, 4.095, 20.47], [1.037, 7.033, 18.232], [0.734, 9.328, 24.538], [4.873, 7.046, 14.648], [1.847, 5.709, 20.619], [4.725, 0.46, 15.955], [4.278, 9.735, 20.51], [6.873, 9.447, 20.693], [4.111, 7.375, 16.196], [9.607, 5.963, 20.958], [2.374, 1.333, 16.164], [8.626, 8.919, 16.556], [2.803, 8.363, 11.855], [2.669, 9.7, 10.785], [8.492, 3.219, 15.726], [0.444, 2.802, 19.368], [2.422, 7.007, 15.661], [1.28, 0.604, 17.347], [5.473, 2.104, 13.139], [2.285, 0.01, 18.562], [5.218, 10.409, 13.675], [4.382, 2.358, 20.84], [3.836, 5.49, 12.365], [9.974, 8.742, 14.393], [5.886, 6.391, 12.873], [9.607, 4.002, 18.96], [2.412, 6.902, 13.292]]}, "structure_after_r2SCAN": {"cell_angstrom": [10.5, 10.5, 30.0], "elements": "O Si O O O O Si O O O Si O O O Si O O Si O Si O Si O O O Si O Si Si O Si Si O O O O Si O O O O O Si O O O O O Si Si Si Si O O O O O O O O Si O O Si Si Si O O Si O Si O Hf O O O Hf Hf Hf O O O Hf Hf O O O Hf Hf O O Hf O O O O Hf O O Hf Hf Hf O O O O O O Hf O Hf O O O O O Hf O Hf Hf O Hf O Hf O O O O O O Hf O Hf O O O O O Hf Hf O O O O Ho O O Ge O O O O Ge O Ge O Ge Ho O O O O O Ho O Ho", "tags": "1010111101100101101110101000101111011100001000010010101001000001011011002222222111221221121211111221122211222111212121212121212122112212121112111111111111111111111111", "positions_angstrom": [[8.045, 2.036, 13.404], [9.276, 6.598, 9.172], [1.043, 9.785, 10.285], [2.996, 5.014, 5.455], [4.48, 2.406, 14.651], [8.519, 6.783, 13.112], [2.941, 2.678, 15.029], [9.624, 8.756, 11.83], [1.563, 6.036, 7.186], [8.951, 6.149, 10.69], [10.356, 10.101, 11.313], [9.256, 2.443, 7.739], [2.486, 1.594, 9.179], [7.708, 9.32, 13.55], [8.118, 1.306, 7.628], [9.241, 0.513, 10.595], [4.52, 2.972, 11.502], [5.619, 5.34, 8.726], [3.004, 0.561, 11.878], [1.727, 1.405, 12.437], [6.865, 1.259, 15.601], [3.418, 9.474, 7.709], [1.203, 10.036, 15.802], [8.483, 7.932, 8.654], [5.998, 8.233, 11.918], [4.455, 5.193, 6.158], [5.246, 6.572, 5.796], [1.819, 4.564, 6.522], [6.355, 9.592, 12.637], [4.248, 5.209, 7.816], [10.11, 9.782, 15.541], [1.832, 2.95, 9.905], [1.985, 2.164, 13.827], [9.438, 0.648, 15.103], [0.328, 7.123, 9.118], [9.384, 4.316, 12.524], [8.961, 8.366, 13.245], [2.814, 4.241, 10.107], [0.644, 3.569, 9.027], [4.739, 2.2, 7.872], [10.146, 8.079, 6.744], [4.772, 8.794, 7.133], [9.606, 5.886, 12.17], [6.522, 4.073, 8.207], [7.016, 1.912, 6.594], [3.622, 9.763, 9.312], [6.17, 6.789, 8.254], [6.718, 0.342, 11.531], [5.922, 2.996, 7.116], [5.887, 7.631, 6.88], [7.776, 1.16, 10.569], [8.675, 8.676, 7.228], [0.473, 0.373, 12.611], [8.685, 10.321, 7.277], [1.26, 2.496, 11.338], [0.257, 4.085, 6.419], [2.465, 3.141, 7.044], [0.582, 6.293, 12.529], [2.119, 8.528, 7.562], [7.323, 1.287, 9.043], [10.026, 3.853, 7.873], [3.101, 0.407, 6.976], [5.366, 3.873, 5.856], [8.074, 3.413, 12.5], [0.922, 7.451, 7.625], [8.254, 1.721, 15.016], [7.785, 2.707, 11.064], [9.201, 5.213, 8.273], [4.085, 4.432, 11.093], [5.308, 5.271, 10.306], [3.167, 1.871, 7.724], [7.318, 8.254, 6.39], [10.141, 2.123, 22.812], [8.786, 9.127, 24.273], [3.535, 5.622, 24.283], [8.785, 5.622, 24.274], [10.153, 5.622, 22.806], [7.484, 3.87, 23.912], [10.153, 9.124, 22.804], [4.843, 5.393, 20.581], [10.742, 5.339, 16.499], [4.742, 3.788, 18.594], [2.239, 7.372, 23.913], [7.49, 7.373, 23.904], [0.396, 1.484, 17.836], [8.727, 0.387, 22.322], [6.336, 2.125, 24.341], [8.964, 4.379, 17.012], [5.867, 5.557, 18.922], [3.477, 3.865, 22.332], [9.673, 9.189, 20.689], [2.231, 0.375, 23.92], [7.317, 3.969, 18.376], [7.435, 5.639, 20.328], [4.956, 8.869, 16.769], [5.062, 0.773, 18.016], [9.992, 7.237, 17.162], [1.083, 2.123, 24.342], [6.006, 3.87, 22.528], [8.58, 0.38, 20.257], [1.046, 7.036, 20.116], [4.901, 5.623, 22.81], [0.757, 3.87, 22.53], [6.345, 5.628, 24.332], [7.51, 2.264, 20.439], [2.148, 2.041, 20.146], [3.49, 7.375, 22.328], [6.005, 0.377, 22.528], [4.889, 2.124, 22.819], [7.399, 0.445, 18.64], [5.88, 9.48, 18.835], [1.805, 8.853, 20.582], [6.346, 9.121, 24.334], [2.603, 4.158, 15.488], [6.016, 7.374, 22.516], [4.344, 6.124, 17.421], [7.484, 0.376, 23.911], [1.998, 3.843, 18.406], [4.9, 9.124, 22.812], [3.388, 3.897, 20.168], [3.527, 2.126, 24.301], [8.126, 7.589, 20.346], [8.728, 3.864, 22.324], [6.0, 2.223, 19.051], [1.094, 5.626, 24.337], [6.516, 7.526, 18.852], [3.535, 9.126, 24.284], [10.053, 2.081, 20.517], [0.757, 0.377, 22.529], [3.476, 0.386, 22.333], [2.219, 5.373, 17.062], [8.322, 6.195, 16.825], [2.232, 3.87, 23.919], [8.778, 2.125, 24.292], [9.572, 7.312, 19.019], [0.768, 7.374, 22.519], [6.742, 4.195, 12.93], [8.741, 7.375, 22.319], [2.816, -0.059, 20.312], [8.6, 4.007, 20.274], [1.389, 6.991, 18.083], [1.093, 9.12, 24.335], [5.222, 6.937, 14.622], [2.244, 5.559, 20.347], [4.955, 0.446, 15.856], [4.578, 9.524, 20.32], [7.162, 9.361, 20.504], [4.397, 7.329, 16.101], [10.042, 5.619, 20.778], [2.872, 1.562, 16.256], [9.475, 9.12, 16.852], [2.903, 8.302, 11.873], [2.734, 9.639, 10.813], [8.753, 3.142, 15.569], [0.768, 2.637, 19.155], [2.708, 7.033, 15.551], [1.707, 0.563, 17.133], [5.624, 2.009, 12.926], [2.539, -0.283, 18.336], [5.332, 10.364, 13.618], [4.763, 2.197, 20.635], [3.9, 5.438, 12.368], [10.055, 8.559, 14.434], [5.988, 6.295, 12.801], [9.918, 3.808, 18.711], [2.478, 6.817, 13.272]]}, "notes_on_the_results": {"known_limit": "Where our DFT code holds a lanthanide's 4f shell in the core, it uses pslibrary's PAW files with an added f projector. That projector was set by agreement with VASP, so a repeat in VASP isn't wholly independent. "}, "run_times": ["melt and quench of 2 cells with the learned potential PET-MAD, 64 runs (166 atoms): 2,345 to 5,804 s each on 4 vCPUs (AMD EPYC, Intel Xeon).", "r²SCAN relaxation in our DFT code, 127 runs (166 atoms): 104 to 1,293 s each on 16 vCPUs (AMD EPYC, Intel Xeon).", "HSE06 single point in our DFT code, 4 runs (166 atoms): 643 to 992 s each on 16 vCPUs (AMD EPYC)."]}